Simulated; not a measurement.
{"formula": "Rb3Fe2H9", "space_group": "P6_3/mmc", "property": "band gap", "method": {"name": "HSE06, without phonons or spin–orbit coupling", "program": "dft", "known_error": "In our tests on 44 magnetic insulators of 3d metals, HSE06 missed the measured gap, mostly an edge of absorption, by 0.7 eV on average, and was usually too wide."}, "notes": ["Whether the gap is direct is judged in the zone of the magnetic cell, which is twice as large as the crystal's primitive cell and folds its bands.", "HSE06 can open a false gap in a magnetic chalcogenide, pnictide or intermetallic compound of V, Cr, Fe, Co or Ni that is really a metal, or make a real gap far too wide: in one of our tests three times the measured one.", "Excitations within a partly filled d shell can absorb light far below this gap.", "The remaining notes are on the crystal's structure and ground state.", "r²SCAN can choose the wrong magnetic order, or give one to a crystal that really has none."], "caution": "The crystal's structure or ground state is in some doubt; see the notes after the results.", "structure": {"cell": {"a": 5.94, "c": 13.989}, "sites": [["Rb", "2b", 0, 0, 0.25], ["Rb", "4f", "1/3", "2/3", 0.0835], ["Fe", "4f", "1/3", "2/3", 0.6738], ["H", "6h", 0.5379, 0.0758, 0.25], ["H", "12k", 0.2123, 0.4246, 0.607]], "relaxed_in": "r²SCAN", "starting_structure": "a guess, made by putting other elements into another crystal's structure, and relaxing or resizing it with learned potentials"}, "values": {"band_gap_eV": 2.98, "gap_type": "direct", "least_direct_gap_eV": 2.98}, "ground_state": {"method": "r²SCAN", "program": "dft", "energy_above_hull_meV_per_atom": 0, "band_gap_eV": 0.88, "magnetic_order": "antiferromagnetic", "kind_of_order_is_decided_in_this_method": false}, "notes_on_the_results": {"notes": ["HSE06 was started in more than one way, since it can stay in whichever state of an open shell it begins with.", "The run that is given began from a filling of the orbitals that a search in PBEsol+U had found, with a U on the d or f orbitals in its semilocal first stage alone.", "It ends 28 meV per atom below the state that HSE06 reaches from r²SCAN's moments alone, on the same structure.", "Its run allowed the orbitals less symmetry than the structure, which wasn't relaxed in that state.", "If they have broken that symmetry, a distortion would probably widen the gap, and an edge may lie at only some of the k-points that the structure makes equivalent.", "The remaining notes are on the crystal's structure and ground state.", "The magnetic order is undecided, since the lowest states are too close to rank with confidence.", "In its magnetic order, a distortion shifts atoms by up to 0.06 Å, which is averaged out in the structure that is given."]}, "run_times": {"this_property": ["HSE06 single point with band energies, 2 runs (56 atoms, 8 k-points, bands at 8 k-points, spin-polarised): 13 to 21 min each on 32 vCPUs (Intel Xeon).", "PBEsol+U single point (56 atoms, 4 k-points, spin-polarised): 55 s on 4 vCPUs (Intel Xeon).", "PBEsol+U search for the lowest filling of the orbitals (56 atoms, 4 k-points, spin-polarised, light settings): 27 min on 4 vCPUs (Intel Xeon).", "PBEsol+U single point (56 atoms, 4 k-points, spin-polarised): 20 s on 16 vCPUs (Intel Xeon).", "Together these used 20 vCPU-hours."]}}